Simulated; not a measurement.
{"formula": "Ta3VMo2", "space_group": "P4/mmm", "property": "relaxed structure and formation energy", "method": {"name": "r²SCAN", "program": "dft", "known_error": "On magnetic metals in our tests, it missed measured formation enthalpies by 0.08 eV per atom and volumes by 2% on average. Its competing phases and elements may have used any of our builds. Put on one zero, their energies agreed within 0.13 meV per atom in nine of ten, but about one magnetic run in fifty ended in another state."}, "notes": ["A learned potential took the relaxation's first steps, and DFT finished it. No distortion of lower symmetry was looked for, except any that an order of spins or orbitals brings, so the crystal may be unstable against one.", "The values with spin–orbit coupling rest on a further run, with no atom moved and the spins started along c. All the others leave it out.", "The hull is built from a list of measured and predicted phases of these elements, in the same method. Most of those were relaxed by a learned potential and then loosely by DFT, which in a few left the potential's cell as it was.", "In our tests the cohesive energies of 22 transition metals missed by 0.4 eV per atom on average, and a compound carries its elements' errors in proportion.", "The states at the Fermi level are averaged over about 0.1 eV.", "A label such as Ta1 counts that element's sites, in the structure's order.", "The formation energy is relative to bcc Ta, bcc V and bcc Mo.", "Our list of phases has no other structure of this formula, so none was compared.", "A non-collinear magnetic order, of which none was calculated, may be lower.", "r²SCAN can give a metal moments that are too large, or that the real one lacks, and can choose the wrong order."], "values": {"formation_energy_eV_per_atom": -0.136, "energy_above_hull_meV_per_atom": 44, "cohesive_energy_eV_per_atom": 6.77, "band_gap_eV": 0.0, "states_at_fermi_level_per_eV_per_atom": 0.82, "unenhanced_sommerfeld_coefficient_mJ_per_K2_per_mol_of_atoms": 1.93, "density_g_per_cm3": 13.15, "volume_Å3_per_atom": 16.53, "magnetic_order": "antiferromagnetic", "kind_of_order_is_decided_in_this_method": true, "net_moment_μB_per_formula_unit": 0.0, "formation_energy_with_spin_orbit_eV_per_atom": -0.142, "band_gap_with_spin_orbit_eV": 0.0, "states_at_fermi_level_with_spin_orbit_per_eV_per_atom": 0.83, "dimensions_of_bonding": 3, "is_polar": false, "nearest_neighbours_Å": {"Ta–Mo": 2.76, "Ta–V": 2.79}, "neighbours": {"Ta1": "8 Mo at 2.80 Å and 6 Ta (2 at 3.18 and 4 at 3.22 Å)", "Ta2": "4 Mo at 2.76 Å, 4 V at 2.79 Å and 6 Ta (1 at 3.18, 4 at 3.22 and 1 at 3.23 Å)", "V": "8 Ta at 2.79 Å, 2 Mo at 3.17 Å and 4 V at 3.22 Å", "Mo": "8 Ta (4 at 2.76 and 4 at 2.80 Å), 1 V at 3.17 Å and 5 Mo (4 at 3.22 and 1 at 3.25 Å)"}, "lowest_mixture_of_other_formulas": [{"formula": "Ta3Mo2", "space_group": "R-3m", "share_of_atoms": 0.556, "formation_energy_eV_per_atom": -0.177, "structure_is_from": "Alexandria"}, {"formula": "Ta2V3Mo", "space_group": "R-3m", "share_of_atoms": 0.333, "formation_energy_eV_per_atom": -0.18, "structure_is_from": "Alexandria"}, {"formula": "TaMo", "space_group": "Pm-3m", "share_of_atoms": 0.111, "formation_energy_eV_per_atom": -0.199, "structure_is_from": "OQMD"}], "energy_above_that_mixture_meV_per_atom": 44}, "structure": {"cell": {"a": 3.217, "c": 9.584}, "sites": [["Ta", "1a", 0, 0, 0], ["Ta", "2g", 0, 0, 0.3317], ["V", "1d", 0.5, 0.5, 0.5], ["Mo", "2h", 0.5, 0.5, 0.1695]], "relaxed_in": "r²SCAN", "before_relaxation": {"source": "a calculated one from the Alexandria database", "space_group": "P4/mmm", "cell": {"a": 3.217, "c": 9.607}, "sites": [["Ta", "1a", 0, 0, 0], ["Ta", "2g", 0, 0, 0.3353], ["V", "1d", 0.5, 0.5, 0.5], ["Mo", "2h", 0.5, 0.5, 0.1699]]}}, "run_times": {"relaxation_and_ground_state": ["The learned potential PET-OMat, first guess at the structure, which DFT may not use (6 atoms): 7 s on 4 vCPUs (AMD EPYC).", "r²SCAN single point, 14 runs: from 10 s (6 atoms, 324 k-points, light settings) to 43 s (6 atoms, 864 k-points, spin-polarised) on 4 vCPUs (Intel Xeon), summing to 6.5 min.", "r²SCAN single point, 5 runs (spin-polarised): from 16 s (24 atoms, 81 k-points, light settings) to 54 s (24 atoms, 96 k-points, light settings) on 16 vCPUs (Intel Xeon), summing to 2.5 min.", "r²SCAN relaxation, 10 runs (spin-polarised): from 9 s (6 atoms, 864 k-points, 4 steps) to 38 s (12 atoms, 512 k-points, 4 steps) on 16 vCPUs (Intel Xeon), summing to 3.9 min.", "r²SCAN single point with band energies (12 atoms, 512 k-points, bands at 127 k-points, spin-polarised): 32 s on 16 vCPUs (Intel Xeon).", "r²SCAN single point with density of states (12 atoms, 147 k-points, 1,176-point k-mesh for the density of states, spin-polarised): 23 s on 16 vCPUs (Intel Xeon).", "r²SCAN+SOC single point with density of states (12 atoms, 147 k-points, 1,176-point k-mesh for the density of states): 86 s on 16 vCPUs (Intel Xeon).", "Together these used 2.7 vCPU-hours."]}}